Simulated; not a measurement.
{"formula": "CoO2", "space_group": "C2/m", "property": "orbital make-up of the electronic states", "method": {"name": "r²SCAN+U (U = 2.3 eV on Co), with Löwdin's projections of the states", "program": "our DFT code", "known_error": "In our tests on eleven compounds of Cr to Ni, VASP's U, which acts on other orbitals than our DFT code's, gave the d states 1 to 9 points more of the valence edge, in one made the lowest empty state another band's, and moved the d states' centre up by up to 0.4 eV and the anion's p down by up to 0.6 in the five where those were compared, while another choice of orbitals often changes a share by 10 to 60% of itself."}, "notes": ["Our DFT code projects the states on free atoms' orbitals, made orthogonal by Löwdin's method, and our own script averages over energy, so counts and shares are approximate.", "A shell's centre is the mean energy of the middle 80% of its filled states, over all its element's atoms, and its marks are the means around their 10% and 90% points. Its count includes its share of the bonds, so a formally empty shell has one too.", "What a shell has below the lowest energy that is counted, as in the 2s bands of N, O and F, is left out, so its count can be short.", "Energies are from the Fermi level, and states are counted down to −12 eV. A shell may have gaps between its marks, so its centre is a mean and needn't be a level. Weight in a distant band can pull a mark far out, and the centre too.", "The U lowers the filled states of the shell that it acts on and raises the empty ones, so these figures depend on its size.", "Densities of states are of both spins, and are converged to about 5%, except beside narrow peaks and in dips. Those at the Fermi level are averaged over about 0.1 eV, so beside a steep edge they take in its tail.", "The rest of the states lies in shells that aren't named, such as most elements' outer s, or in no orbital, as between the atoms. Most metals' empty p shells aren't projected on, so their neighbours' counts and shares take in part of that weight.", "The remaining notes are on the crystal's structure and ground state.", "A crystal with this formula and space group has been made, but this one began from another, predicted structure, and needn't have the same arrangement of atoms.", "r²SCAN+U can choose the wrong magnetic order, or give one to a crystal that really has none."], "caution": "The crystal's structure or ground state is in some doubt; see the notes after the results.", "values": {"filled_shells": {"Co 3d": {"electrons_per_atom": 7.0, "centre_eV": -3.58, "lower_mark_eV": -6.4, "upper_mark_eV": -1.2}, "O 2p": {"electrons_per_atom": 4.8, "centre_eV": -3.76, "lower_mark_eV": -6.7, "upper_mark_eV": -1.0}}, "states_at_the_fermi_level_per_eV_per_atom": 0.14, "mean_states_per_eV_per_atom_in_ranges_from_the_fermi_level": {"−1.5 to 0 eV": 0.62, "−0.3 to 0 eV": 0.14, "0 to 0.3 eV": 0.12, "0 to 1.5 eV": 0.29}, "shares_at_the_fermi_level_percent": {"O 2p": 63, "Co 3d": 35, "the rest": 1}, "states_at_the_fermi_level_per_eV_per_atom_of_its_element": {"Co 3d": 0.15, "O 2p": 0.13}}, "structure": {"cell": {"a": 13.274, "b": 2.839, "c": 4.271, "beta": 91.08}, "sites": [["Co", "2a", 0, 0, 0], ["Co", "4i", 0.3417, 0, 0.4897], ["O", "4i", 0.1034, 0, 0.2897], ["O", "4i", 0.2244, 0, 0.7154], ["O", "4i", 0.4414, 0, 0.2081]], "relaxed_in": "r²SCAN+U (U = 2.3 eV on Co)", "starting_structure": "a guess, made by putting other elements into another crystal's structure, and relaxing or resizing it with learned potentials"}, "ground_state": {"method": "r²SCAN+U", "program": "our DFT code", "energy_above_hull_meV_per_atom": 151, "magnetic_order": "antiferromagnetic"}, "notes_on_the_results": {"notes": ["Within 1.5 eV of the Fermi level the density of states, per eV and atom and averaged over about 0.1 eV, is highest (1.03) at −0.90 eV. Within 1.5 eV of the Fermi level it is lowest (0.11) at +0.20 eV.", "The remaining notes are on the crystal's structure and ground state.", "Another structure of this formula, one from our own calculations in space group Pnnm, lies 23 meV per atom below the crystal.", "The electrons with a U may settle in several states, and this is the lowest that a search found in this cell.", "The crystal comes out as a metal with its U, which suits insulators: a U favours moments, and an order of charges or orbitals that would open a gap can be missed."]}, "run_times": {"this_property": ["Our DFT code, r²SCAN+U single point with density of states (18 atoms, 288 k-points, 1,725-point k-mesh for the density of states, spin-polarised): 1.9 min on 16 vCPUs (AMD EPYC)."]}}